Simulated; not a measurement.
{"formula": "Mg2HgSe3", "space_group": "Cc", "property": "point defect", "of": {"defect": "F on Se's site", "site": ["Se", "4a", 0.3707, 0.0876, 0.116]}, "method": {"name": "HSE06 supercell at one k-point, with the atoms held where r²SCAN+rVV10 left them after a search in PBEsol, and corrected for its size", "program": "VASP 6.6.1, with our DFT code for the band gap and the permittivities, and pydefect 0.10.1 for the correction"}, "notes": ["Charges from +1 to −1 were calculated, in a supercell of 48 atoms whose images lie 11.2 Å apart. There, at one mean-value k-point, away from Γ, VASP relaxed 14 defect structures with PBEsol, and then, with r²SCAN+rVV10, the best at each charge that the defect held. A relaxation stops, often at its first step in the second functional, once it is predicted to gain under 4 meV more in the first or 8 meV in the second, and that gain is counted. One that runs out of steps may have up to 50 meV left. The size correction (after Kumagai and Oba) uses a static permittivity of 9.6 to 10.8 by axis. Of three sites it is on the one that is lowest at a charge of +1, by 0.41 and 0.44 eV in PBEsol. Its other charges were started only there, and on another site its levels may differ.", "Only the nearest neighbours are listed, so longer bonds may be left out.", "The remaining notes are on the crystal's structure and ground state.", "The gap in r²SCAN+rVV10 is typically 20 to 30% too narrow, by our tests."], "caution": "Some of these results are doubtful; see the notes after them.", "values": {"host_band_gap_eV": 2.2, "stable_charges": null, "transition_levels": [{"charges": "+1/-1", "above_valence_band_eV": null, "below_conduction_band_eV": null}]}, "structure": {"cell": {"a": 7.337, "b": 12.709, "c": 7.361, "beta": 109.6}, "sites": [["Mg", "4a", 0, 0.0821, 0], ["Mg", "4a", 0.0043, 0.2491, 0.5003], ["Hg", "4a", 0.0036, 0.4137, -0.0001], ["Se", "4a", 0.3707, 0.0876, 0.116], ["Se", "4a", 0.3745, 0.2571, 0.6309], ["Se", "4a", 0.3896, 0.4161, 0.1309]], "relaxed_in": "r²SCAN+rVV10", "starting_structure": "a calculated one from the Alexandria database"}, "ground_state": {"method": "r²SCAN+rVV10", "program": "our DFT code", "energy_above_hull_meV_per_atom": 33, "magnetic_order": "none"}, "notes_on_the_results": {"notes": ["VASP then ran HSE06 on four of the defect's structures and on the perfect cell, with the atoms held. Those are the states that were stable in r²SCAN or might become so, and the hybrid hasn't tested any other charge. The valence-band top is the perfect cell's highest level, moved by r²SCAN's step from its k-point to the true top, and the gap of 2.2 eV is HSE06's by our DFT code. These values leave out spin–orbit coupling, which narrows the ground state's gap by 0.10 eV.", "As the Fermi level rises through the gap, the defect's charge seems to go from +1 to −1. (+1/−1) isn't settled: at a charge of 0, the study in r²SCAN, with self-interaction taken out, traps its electron, and the hybrid binds it less than that study does, and by under 0.6 eV if at all, on a structure from that study. Whatever that state's energy, the charges +1 and −1 cross 1.77 eV above the valence-band top and 0.43 eV below the conduction-band bottom, so the donor level is at least that deep. The charge of −1 may not be stable at all, since the state at a charge of 0 may lie lower.", "Counting from the valence-band top, the study from r²SCAN+rVV10's energies, in the same gap, has (+1/−1) at 1.53 eV.", "At a charge of +1, it has 2 Mg at 1.91 Å, where Se had 2 Mg at 2.56 Å and 2 Hg at 2.67 Å (of which 2 Hg are now 3.85 to 3.92 Å away), and lies 0.8 Å off the site, and 2 Hg atoms have moved 0.6 to 0.7 Å away from the defect's site. At a charge of −1, it has 2 Mg at 1.89 Å, where Se had 2 Mg at 2.56 Å and 2 Hg at 2.67 Å (of which 2 Hg are now 3.19 Å away), and lies 1.3 Å off the site, and 2 Hg atoms have moved 0.7 to 0.8 Å towards the defect's site.", "These further numbers aren't settled. A state at a charge of 0 isn't counted, since a carrier is bound less than in r²SCAN with its self-interaction taken out. If it is counted, then by HSE06's own states, at +1, 0 and −1, (+1/0) lies 0.07 eV inside the conduction band."], "on_the_method": {"known_error": "Twenty donors' levels were 0.13 eV from measured ones on average, but the eight deeper than 0.1 eV were 0.3 off and the worst 1.2."}}, "run_times": {"this_property": ["Our DFT code, r²SCAN single point, 2 runs (12 atoms): 9 s (3×3×3 k-mesh) and 46 s (5×5×5 k-mesh) on 4 vCPUs.", "Our DFT code, r²SCAN single point with band energies, 2 runs (12 atoms, 3×3×3 k-mesh): 12 s (bands at 13 k-points) and 52 s (bands at 78 k-points) on 4 vCPUs.", "Our DFT code, HSE06 single point with band energies (12 atoms, 3×3×3 k-mesh, bands at 2 k-points): 83 s on 16 vCPUs (AMD EPYC).", "Our DFT code, r²SCAN single point with band energies (12 atoms, 4×4×4 k-mesh, bands at 4 k-points): 14 s on 4 vCPUs (AMD EPYC 9R45).", "Our DFT code, r²SCAN DFPT Γ-point phonons, permittivity and Born charges with their ground state (12 atoms, 60 k-points, further k-points of its own for the field's response): 4.9 min on 4 vCPUs (AMD EPYC 9R45).", "pydefect, finite-size charge corrections, 21 runs: 2 s each on 4 vCPUs, summing to 42 s.", "Its runs, timed or not, include those on the perfect crystal, and the semilocal search for the defect's structures."]}}